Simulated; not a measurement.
{"material": "amorphous Ga₆₃Sn₃₇ oxide", "family": "amorphous oxide semiconductors", "design": {"base": "Ga", "second": "Sn", "second_percent": 37, "third": null, "third_percent": 0, "fourth": null, "fourth_percent": 0}, "nominal_atomic_percent": {"Ga": 23.46, "O": 62.76, "Sn": 13.78}, "method": "One cell of this glass, which learned potentials quenched from the melt and DFT then relaxed. One cell's values scatter about the glass's. Springs kept the hot anions from pairing. So fast a quench leaves more disorder than a real glass has, and the composition may really crystallise or unmix. VASP then calculated the cells in r²SCAN+rVV10 at one k-point, without spin. A cell counts as relaxed if no force is over 0.15 eV/Å. A learned potential proposes how the ions follow a strain or a field, and directions in which it slides are pinned. That can leave one cell's modulus a fifth too high. The moduli are Voigt's averages, an upper bound. Neighbours are counted within 1.32 times the cation's usual distance to its three nearest anions, and their means are over the cations. The mean bond length averages each kind of bond's median. The formation energy is from the elements' crystals and molecules, whose runs had their own cutoff and k-meshes, with no correction. The electrons' responses are plain r²SCAN's. ε∞ is from our DFT code, by perturbation theory on a 3×3×3 mesh, with the cells as VASP had relaxed them. The ions' part of κ is VASP's, with Born charges from a finite field at one k-point. The spectrum is VASP's, of independent electrons on a 3×3×3 mesh, with the empty bands raised by HSE06's shift. Tauc's line is fitted where α is 30,000 to 200,000 per cm, and no gap is given where it ends well below the cells' lowest transitions. The index is at 633 nm, from our DFT code's ε∞, with that spectrum's dispersion.", "check_against_measurements": {"summary": "Against measurements on dense films and bulk glasses of oxides and oxynitrides, this method's mean error, and its root-mean-square error in a change, were: density 1% low and 5% (45 cases); Young's modulus 18% low and 21% (29 cases); index 1% high and 3% (34 cases); dielectric constant κ 3% low and 37% (76 cases); Tauc gap 13% low and 23% (31 cases, and 1 with no value). Over amorphous materials of all sorts, they were 1% high and 2% for 50 bond lengths, and 1% high and 13% for 53 coordination numbers. No formation energy or thermal conductivity was compared. Those cases had ε∞ from VASP's finite field at one k-point, so the index and κ with our DFT code's ε∞ haven't been compared with measurements.", "properties": {"density": {"bar": "met", "least_change_taken_as_resolved": "12%"}, "Young's modulus": {"bar": "missed, with an error in a change of 21% (23% among films), against a bar of 11% and 64% for predicting no change", "least_change_taken_as_resolved": "26%"}, "refractive index": {"bar": "missed, with an error in a change of 4.1% among films, against a bar of 3.5% and 19% for predicting no change", "least_change_taken_as_resolved": "7%"}, "dielectric constant κ": {"bar": "missed, with an error in a change of 37% (45% among films), against a bar of 15% and 90% for predicting no change", "least_change_taken_as_resolved": "57%"}, "mean bond length": {"bar": "missed, with an error in a change of 2.7% among films, against a bar of 2% and 22% for predicting no change", "least_change_taken_as_resolved": "4%"}, "mean coordination number": {"bar": "missed, with an error in a change of 13% (15% among films), against a bar of 10% and 69% for predicting no change", "least_change_taken_as_resolved": "17%"}}}, "atoms_in_the_cell": {"Ga": 24, "O": 64, "Sn": 14}, "density_g_per_cm3": 5.781, "youngs_modulus_gpa": 112.2, "mean_coordination": 5.079, "mean_bond_length_angstrom": 1.97, "formation_energy_ev_per_atom": -1.879, "static_dielectric_constant": 13.02, "refractive_index": 2.012, "bulk_modulus_gpa": 105.904, "shear_modulus_gpa": 42.39, "electronic_dielectric_constant": 3.894, "hse06_gap_between_levels_at_gamma_ev": 2.625, "failures": [], "structure_from_the_learned_potential": {"cubic_cell_side_angstrom": 10.796, "positions_angstrom": {"Ga": [[3.92, 9.518, 6.789], [4.258, 3.967, 3.6], [7.113, 2.828, 3.325], [9.287, 7.155, 5.566], [0.064, 10.078, 2.069], [2.674, 0.893, 0.878], [9.622, 0.06, 8.314], [7.508, 4.492, 0.507], [6.499, 6.059, 4.521], [6.813, 7.652, 7.45], [2.879, 4.355, 0.637], [9.142, 1.952, 1.15], [4.314, 6.087, 6.155], [6.199, 0.13, 5.344], [5.474, 2.296, 0.783], [8.585, 9.622, 0.035], [10.552, 7.743, 8.341], [4.128, 2.609, 9.142], [5.904, 2.886, 6.267], [0.86, 5.414, 5.95], [8.228, 2.84, 8.3], [0.162, 2.029, 6.414], [2.733, 3.176, 6.352], [8.385, 5.944, 8.887]], "O": [[10.118, 0.327, 6.596], [3.107, 2.748, 4.479], [8.467, 8.292, 1.363], [8.058, 4.29, 9.525], [6.899, 7.032, 9.211], [8.127, 1.023, 8.81], [2.479, 2.673, 1.539], [0.561, 6.104, 7.667], [1.32, 0.606, 2.169], [10.061, 2.882, 7.926], [3.254, 6.149, 10.643], [1.742, 1.958, 7.538], [4.507, 8.405, 0.13], [6.197, 6.372, 6.344], [7.493, 4.645, 3.818], [6.095, 1.063, 6.94], [0.942, 3.585, 5.738], [4.456, 3.649, 10.647], [6.178, 5.662, 0.768], [6.386, 1.885, 4.674], [0.362, 8.626, 0.98], [7.949, 7.327, 4.272], [7.373, 2.652, 0.852], [4.52, 0.686, 1.255], [9.409, 9.215, 9.112], [4.518, 10.157, 5.152], [0.66, 1.192, 4.752], [10.373, 6.623, 3.032], [10.495, 8.347, 6.324], [1.087, 6.112, 0.906], [8.96, 2.656, 2.933], [2.386, 10.056, 10.729], [1.899, 6.32, 4.763], [1.972, 9.937, 6.971], [3.232, 4.943, 2.409], [9.984, 9.644, 3.632], [8.629, 7.008, 7.36], [1.983, 9.367, 4.136], [1.591, 7.867, 9.223], [2.781, 7.714, 2.338], [9.561, 0.15, 0.932], [4.319, 6.456, 8.353], [5.479, 3.149, 2.47], [9.777, 6.699, 9.816], [8.944, 5.178, 1.416], [0.58, 4.109, 3.05], [9.849, 5.424, 5.302], [5.493, 8.792, 2.943], [3.644, 7.856, 6.101], [5.604, 1.654, 9.729], [6.798, 9.869, 10.329], [7.192, 10.613, 2.108], [4.725, 6.53, 4.194], [5.106, 4.326, 5.219], [2.635, 1.667, 9.875], [7.356, 3.651, 6.995], [7.634, 9.908, 5.092], [4.101, 10.425, 8.402], [2.818, 5.063, 6.818], [10.355, 2.885, 0.185], [6.111, 9.271, 7.413], [4.284, 2.924, 7.375], [1.939, 4.211, 9.642], [0.305, 0.592, 9.305]], "Sn": [[5.191, 6.632, 10.193], [9.482, 4.738, 3.372], [7.945, 9.185, 3.314], [0.551, 9.936, 5.341], [9.986, 6.903, 1.034], [1.484, 2.336, 3.328], [0.679, 2.64, 9.388], [5.581, 9.765, 1.223], [2.148, 10.746, 8.785], [2.297, 8.038, 0.4], [1.606, 6.077, 2.878], [2.358, 5.99, 8.656], [3.78, 8.407, 4.057], [6.183, 0.078, 8.649]]}}, "structure_relaxed_by_dft": {"cubic_cell_side_angstrom": 10.779, "positions_angstrom": {"Ga": [[3.96, 9.497, 6.796], [4.251, 3.992, 3.589], [7.114, 2.799, 3.271], [9.266, 7.149, 5.549], [0.073, 10.045, 2.079], [2.66, 0.903, 0.87], [9.601, 0.057, 8.302], [7.488, 4.487, 0.535], [6.486, 6.044, 4.487], [6.799, 7.643, 7.445], [2.833, 4.379, 0.635], [9.153, 1.943, 1.164], [4.322, 6.054, 6.156], [6.193, 0.135, 5.314], [5.445, 2.315, 0.779], [8.581, 9.596, 0.022], [10.529, 7.723, 8.317], [4.113, 2.641, 9.124], [5.913, 2.887, 6.248], [0.849, 5.401, 5.942], [8.207, 2.834, 8.292], [0.145, 2.021, 6.393], [2.729, 3.156, 6.324], [8.37, 5.911, 8.865]], "O": [[10.084, 0.318, 6.578], [3.105, 2.745, 4.461], [8.453, 8.271, 1.358], [8.02, 4.262, 9.531], [6.886, 7.006, 9.208], [8.115, 1.024, 8.831], [2.472, 2.687, 1.531], [0.54, 6.062, 7.67], [1.309, 0.612, 2.161], [10.044, 2.885, 7.911], [3.237, 6.171, 10.617], [1.736, 1.94, 7.515], [4.516, 8.401, 0.121], [6.204, 6.373, 6.314], [7.474, 4.62, 3.785], [6.127, 1.065, 6.93], [0.929, 3.57, 5.713], [4.439, 3.696, 10.627], [6.17, 5.676, 0.812], [6.4, 1.878, 4.652], [0.373, 8.596, 0.974], [7.943, 7.295, 4.229], [7.365, 2.642, 0.921], [4.507, 0.686, 1.246], [9.39, 9.188, 9.089], [4.504, 10.147, 5.132], [0.673, 1.175, 4.741], [10.352, 6.621, 3.033], [10.493, 8.324, 6.319], [1.085, 6.062, 0.903], [8.992, 2.632, 2.955], [2.383, 10.045, 10.694], [1.88, 6.34, 4.766], [1.979, 9.908, 6.952], [3.213, 4.957, 2.404], [9.96, 9.62, 3.642], [8.62, 7.0, 7.349], [1.972, 9.343, 4.101], [1.591, 7.861, 9.189], [2.78, 7.71, 2.321], [9.549, 0.137, 0.94], [4.331, 6.403, 8.339], [5.448, 3.145, 2.467], [9.756, 6.678, 9.802], [8.946, 5.154, 1.422], [0.583, 4.112, 3.059], [9.813, 5.402, 5.304], [5.487, 8.761, 2.936], [3.656, 7.832, 6.104], [5.608, 1.696, 9.714], [6.788, 9.874, 10.326], [7.173, 10.623, 2.152], [4.702, 6.5, 4.166], [5.099, 4.321, 5.222], [2.622, 1.683, 9.855], [7.363, 3.674, 6.978], [7.595, 9.822, 5.117], [4.093, 10.473, 8.39], [2.801, 5.046, 6.796], [10.354, 2.881, 0.184], [6.046, 9.249, 7.442], [4.286, 2.917, 7.35], [1.935, 4.214, 9.602], [0.301, 0.595, 9.292]], "Sn": [[5.184, 6.609, 10.194], [9.467, 4.726, 3.378], [7.93, 9.159, 3.312], [0.566, 9.916, 5.337], [9.974, 6.876, 1.028], [1.479, 2.337, 3.319], [0.68, 2.642, 9.365], [5.579, 9.759, 1.232], [2.14, 10.74, 8.755], [2.309, 8.042, 0.386], [1.598, 6.088, 2.879], [2.356, 5.988, 8.624], [3.771, 8.384, 4.058], [6.166, 0.099, 8.652]]}}, "run_times": ["r²SCAN response to a field in our DFT code, 4 runs (102 atoms): 26 to 28 s each on one H100."]}